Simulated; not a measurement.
{"what": "The passage of one Pb atom through monolayer 1H-WS₂ with two neighbouring S vacancies in the upper face.", "series": ["Metals through monolayer 1H-WS₂ with two neighbouring S vacancies in the upper face (the metal changes)", "Pb through openings in monolayer 1H-WS₂ (the opening changes)"], "method": "Plane-wave PAW DFT in our DFT code, with a smooth cutoff about 330 eV, Gaussian smearing of 0.01 eV, a dipole correction and a search for lower electronic states at each minimum and top. Structures, and every value that names no other method, are from r²SCAN+rVV10 on Γ alone, at its own lattice constant. The values of HSE06+rVV10, rev-vdW-DF2, RPBE are single points at those structures, and not their own minima or saddles. HSE06's rVV10 has our DFT code's own fitted damping. RPBE has no dispersion. Each value under energies includes the change that r²SCAN+rVV10 gave on a Γ-centred 3×3 k-mesh. The periodic cell is neutral, with one guest, and the sheet free-standing, with no substrate, metal film or field. Energies are static, with no zero-point or thermal terms, and with collinear spin and no spin–orbit coupling.", "search": "The learned potential PET-MAD-S 1.6 proposed the structures: it dropped the atom on up to ten spots of each face (or of one, where they're alike) and put it at 16 random places in the sheet, all within 2.3 Å of the defect's middle, and relaxed 14 ways through, of which 2 had their minima relaxed in DFT. The minima and tops given here were then relaxed in r²SCAN+rVV10, with every atom free and the cell fixed, the tops by a climbing elastic band. The atom was also dropped into the widest channel in r²SCAN+rVV10 itself. The path is the lowest over all those hops, which may be joined through copies by symmetry. Hops that looked far lower than the highest weren't climbed. No path was tried on which the atom stays behind in place of one of the sheet's, so a lower route may exist.", "lab_check": "The barriers are unchecked, as we found no measured one for a metal's passage through a known opening. Against related measurements, mostly on supported sheets or bulk crystals, r²SCAN+rVV10 missed two of our marks. Taking a top under the free atom's energy plus 0.3 eV as passable, it gave 4 of 5 reported outcomes (3 of them inferred with DFT's help), but not the only one that was blocked, Au at bilayer silica. For K on graphene it gave a binding 46% (0.46 eV) stronger, and a height just over 7% lower, than those on graphite, against marks of 25% and 7%. It met our marks on 6 bond lengths in graphene's holes (1.2% off on average; 4 are EXAFS fits of N-doped carbon powders) and on adatoms' sites and magnetism (5 of 6 right, but not Co's site).", "known_errors": "The search can miss a lower path or minimum. A second one, with other random starts and twice the effort, moved 5 of 58 random cases' barriers by over 0.1 eV: one down by 0.4 eV (53%), and four up by 8 to 14%. Another learned potential led DFT to a barrier over 0.1 eV lower in 2 of 27 (by 4 to 5%), and to such a deeper minimum in 1 of 28 (by 7% of its binding). Cells about twice as large moved 10 barriers by 0.05 eV on average (1.5% of their mean, but 45% of the smallest), and their binding energies by up to 7%, though the cases that depend most on the k-mesh weren't among them. In 4 cases VASP, on the same structures, differed by up to 0.02 eV in the barrier (at most 8%) and up to 0.13 eV in the binding energy (29% of that one).", "definitions": "A minimum counts if the guest has pulled none of the sheet's atoms from its place and lies within 3.1 Å of the defect's axis, or else only where no other was found. A landing is the lowest such one that an atom dropped from that side relaxed into, which can lie within the sheet, or at which the proposed paths stopped at over 2.1 Å from the middle on that side, if the way from there has the same top. A barrier is the path's top over that landing, so it leaves out the energy to get away again afterwards. The binding energy is the free atom's and the empty sheet's, less that of the deepest minimum that counts, which needn't lie on the path. A height is over the sheet's middle plane, as that lies about the atom. The solid metal is fcc Pb.", "empty_sheet": {"cell": "W27S52", "unstrained_lattice_constant_A": 3.17, "faces_are_alike": false, "widest_straight_channel_radius_to_the_nuclei_A": 1.66, "cell_moment_muB": {"r²SCAN+rVV10": 0.0, "HSE06+rVV10": 0.0, "rev-vdW-DF2": 0.0, "RPBE": 0.0}, "highest_filled_and_lowest_empty_level_from_the_upper_vacuum_eV": {"r²SCAN+rVV10": [-5.89, -4.6], "HSE06+rVV10": [-6.15, -4.44]}, "about": "This is the lowest form that was found from starts near the plain cut. One whose atoms have hopped to other sites could be lower.", "largest_move_as_the_opening_relaxed_A": 0.27}, "free_atom_moment_muB": {"r²SCAN+rVV10": 2.0, "HSE06+rVV10": 2.0, "rev-vdW-DF2": 2.0, "RPBE": 2.0}, "outcome": "In r²SCAN+rVV10 the cell's moment is 2 μB at the upper landing and 0 at the top, so the barrier assumes that the spin changes freely on the way.", "energies": {"barrier_from_above_eV": {"r²SCAN+rVV10": 7.08, "HSE06+rVV10": 7.04, "rev-vdW-DF2": 6.86, "RPBE": 6.99}, "barrier_from_below_eV": {"r²SCAN+rVV10": 5.41, "HSE06+rVV10": 5.14, "rev-vdW-DF2": 5.33, "RPBE": 5.66}, "binding_energy_eV": {"r²SCAN+rVV10": 3.0, "HSE06+rVV10": 3.32, "rev-vdW-DF2": 2.93, "RPBE": 2.05}, "top_over_the_free_atom_eV": {"r²SCAN+rVV10": 4.08, "HSE06+rVV10": 3.72, "rev-vdW-DF2": 3.93, "RPBE": 4.93}, "deepest_minimum_over_the_solid_metal_eV": {"r²SCAN+rVV10": 0.1}, "top_over_the_solid_metal_eV": {"r²SCAN+rVV10": 7.18}, "deepest_minimum_over_an_adatom_on_the_perfect_sheet_eV": {"r²SCAN+rVV10": -2.05, "HSE06+rVV10": -2.38, "rev-vdW-DF2": -1.93, "RPBE": -1.62}, "top_over_an_adatom_on_the_perfect_sheet_eV": {"r²SCAN+rVV10": 5.03, "HSE06+rVV10": 4.66, "rev-vdW-DF2": 4.92, "RPBE": 5.37}}, "agreement": {"barrier_from_above": "The 4 functionals span 0.22 eV (3% of r²SCAN+rVV10's value), and agree on the sign.", "binding_energy": "The 4 functionals span 1.27 eV (42% of r²SCAN+rVV10's value), and agree on the sign.", "top_over_the_free_atom": "The 4 functionals span 1.21 eV (30% of r²SCAN+rVV10's value), and agree on the sign."}, "rates": {"about": "log₁₀ of the passages a second of an atom at the upper landing, by Arrhenius's law with an assumed, and not calculated, attempt frequency of 10¹³ per second. It leaves out getting away on the far side, and the atom's leaving by easier ways.", "at_100_C": {"r²SCAN+rVV10": -82.6, "HSE06+rVV10": -82.1, "rev-vdW-DF2": -79.7, "RPBE": -81.4, "spread_in_decades": 3.0}, "at_400_C": {"r²SCAN+rVV10": -40.0, "HSE06+rVV10": -39.7, "rev-vdW-DF2": -38.4, "RPBE": -39.3, "spread_in_decades": 1.6}}, "landing_from_above": {"height_A": 2.45, "nearest_neighbours_A": {"W": [3.03, 3.04, 3.13]}, "guest_hirshfeld_moment_muB": 0.33, "guest_bader_charge_e": 0.52, "largest_move_of_a_sheet_atom_A": 0.14, "cell_moment_muB": {"r²SCAN+rVV10": 2.0, "HSE06+rVV10": 2.0, "rev-vdW-DF2": 2.0, "RPBE": 2.0}, "highest_filled_and_lowest_empty_level_from_the_upper_vacuum_eV": {"r²SCAN+rVV10": [-5.18, -4.7], "HSE06+rVV10": [-5.43, -4.56]}}, "landing_from_below": {"height_A": -3.83, "nearest_neighbours_A": {"S": [2.74, 2.74]}, "guest_hirshfeld_moment_muB": 0.68, "guest_bader_charge_e": 0.69, "largest_move_of_a_sheet_atom_A": 0.08, "cell_moment_muB": {"r²SCAN+rVV10": 0.0, "HSE06+rVV10": 0.0, "rev-vdW-DF2": 0.0, "RPBE": 0.0}, "highest_filled_and_lowest_empty_level_from_the_upper_vacuum_eV": {"r²SCAN+rVV10": [-5.05, -4.63], "HSE06+rVV10": [-5.3, -4.5]}}, "top_of_the_path": {"height_A": -1.47, "nearest_neighbours_A": {"S": [2.37, 2.41], "W": [2.61, 3.0, 3.11]}, "guest_hirshfeld_moment_muB": 0.0, "guest_bader_charge_e": 0.72, "sheet_bonds_opened": ["S–W from 2.37 to 4.27 Å", "S–W from 2.38 to 3.90 Å"], "largest_move_of_a_sheet_atom_A": 1.08, "cell_moment_muB": {"r²SCAN+rVV10": 0.0, "HSE06+rVV10": 0.0, "rev-vdW-DF2": 0.0, "RPBE": 0.0}, "highest_filled_and_lowest_empty_level_from_the_upper_vacuum_eV": {"r²SCAN+rVV10": [-5.55, -4.57], "HSE06+rVV10": [-5.81, -4.41]}, "energy_of_bending_the_sheet_alone_eV": 7.91}, "path": {"about": "From above to below, in r²SCAN+rVV10, without the finer mesh. Energies count from the landing from above, and the images' include the smearing's entropy.", "steps": [{"minimum_eV": 0.0, "height_A": 2.45, "nearest_neighbours_A": {"W": [3.03, 3.04, 3.13]}}, {"hop": "climbed", "top_eV": 7.04, "images_height_A": [2.45, 2.01, 1.15, 0.28, -0.56, -1.47, -2.65, -3.26, -3.83], "images_eV": [0.0, 3.4, 5.2, 6.56, 6.8, 7.04, 5.51, 2.52, 1.68], "images_cell_moment_muB": [2.0, 0.0, 2.0, 0.0, 0.0, 0.0, 0.0, 0.0, 0.0]}, {"minimum_eV": 1.68, "height_A": -3.83, "nearest_neighbours_A": {"S": [2.74, 2.74]}}], "crosses_this_far_from_the_axis_A": 1.2, "higher_paths_tops_eV": [8.04]}, "structures": {"about": "Cartesian positions in Å, from r²SCAN+rVV10, of the guest and of 24 of the sheet's atoms about its way.", "cell": [[14.265, 8.236, 0.0], [-14.265, 8.236, 0.0], [0.0, 0.0, 17.0]], "empty": ["W 2.26 -0.50 -0.12", "S 3.82 -1.36 1.51", "S 3.96 -1.36 -1.60", "S -3.84 1.38 1.53", "S -3.96 1.39 -1.59", "W -0.72 -0.42 -0.20", "S 0.77 -1.39 -1.75", "W -2.30 2.25 -0.09", "S -0.82 1.36 -1.75", "S -2.33 4.03 1.52", "S -2.40 4.11 -1.60", "W 0.70 2.21 -0.12", "S 2.15 1.24 1.50", "S 2.37 1.37 -1.62", "S 0.73 3.99 1.51", "S 0.80 4.10 -1.60", "W -2.32 -3.15 -0.02", "S -0.73 -4.01 1.53", "S -0.77 -4.12 -1.59", "W 0.80 -3.12 -0.10", "S 2.33 -4.03 1.52", "W -3.89 -0.43 -0.02", "S -2.17 -1.25 1.49", "S -2.35 -1.36 -1.65"], "landing_from_above": ["Pb -0.67 1.20 2.37", "W 2.29 -0.48 -0.10", "S 3.84 -1.36 1.52", "S 3.95 -1.35 -1.59", "S -3.90 1.37 1.56", "S -3.97 1.38 -1.57", "W -0.72 -0.50 -0.14", "S 0.80 -1.38 -1.74", "W -2.35 2.27 -0.05", "S -0.80 1.35 -1.64", "S -2.35 4.07 1.56", "S -2.39 4.12 -1.58", "W 0.78 2.23 -0.09", "S 2.28 1.28 1.52", "S 2.40 1.36 -1.61", "S 0.76 4.04 1.54", "S 0.80 4.12 -1.58", "W -2.34 -3.18 -0.03", "S -0.74 -4.03 1.53", "S -0.77 -4.12 -1.60", "W 0.79 -3.12 -0.10", "S 2.32 -4.03 1.52", "W -3.92 -0.45 0.00", "S -2.25 -1.33 1.52", "S -2.38 -1.37 -1.63"], "landing_from_below": ["Pb -0.14 -0.08 -3.97", "W 2.30 -0.43 -0.15", "S 3.82 -1.34 1.50", "S 3.97 -1.35 -1.61", "S -3.85 1.37 1.54", "S -3.97 1.38 -1.59", "W -0.79 -0.46 -0.17", "S 0.79 -1.36 -1.73", "W -2.33 2.22 -0.10", "S -0.78 1.36 -1.73", "S -2.33 4.01 1.51", "S -2.40 4.11 -1.60", "W 0.78 2.20 -0.15", "S 2.20 1.27 1.51", "S 2.42 1.40 -1.65", "S 0.75 3.98 1.50", "S 0.81 4.12 -1.61", "W -2.34 -3.16 -0.01", "S -0.74 -4.02 1.54", "S -0.79 -4.13 -1.59", "W 0.76 -3.12 -0.10", "S 2.31 -4.02 1.51", "W -3.90 -0.44 -0.01", "S -2.20 -1.27 1.53", "S -2.37 -1.37 -1.64"], "top_of_the_path": ["Pb -1.27 -0.04 -1.67", "W 2.45 -0.48 -0.13", "S 3.87 -1.37 1.56", "S 4.10 -1.42 -1.59", "S -3.74 1.40 1.32", "S -4.08 1.44 -1.74", "W -0.05 -0.97 0.45", "S 1.04 -1.55 -1.67", "W -2.33 2.44 -0.36", "S -0.78 2.16 -2.37", "S -2.32 4.03 1.42", "S -2.48 4.35 -1.71", "W 0.63 2.34 -0.28", "S 2.02 1.29 1.44", "S 2.39 1.40 -1.66", "S 0.67 3.99 1.45", "S 0.86 4.27 -1.65", "W -2.36 -3.20 -0.09", "S -0.77 -4.05 1.52", "S -0.79 -4.21 -1.63", "W 0.85 -3.31 -0.13", "S 2.35 -4.08 1.56", "W -3.99 -0.44 -0.19", "S -2.25 -1.30 1.42", "S -2.92 -1.75 -2.07"]}, "run_times": ["relaxation with r²SCAN+rVV10 in our DFT code (3 atoms): 5 s on 8 vCPUs (AMD EPYC).", "starting structures, relaxed by the learned potential PET-MAD-S 1.6 (79 atoms): 59 s on 4 vCPUs (AMD EPYC).", "r²SCAN+rVV10 relaxations in our DFT code, with searches for lower electronic states, 25 runs (79 to 80 atoms): 67 to 780 s each on 16 vCPUs (AMD EPYC, AMD EPYC 9755, Intel Xeon).", "a search for resting places and paths, by the learned potential PET-MAD-S 1.6 (80 atoms): 770 s on 8 vCPUs (AMD EPYC).", "r²SCAN+rVV10 climbing elastic band in our DFT code, with a search for lower electronic states at its top, 2 runs (80 atoms): 1,453 to 1,984 s each on 16 vCPUs (AMD EPYC 9755, Intel Xeon).", "single points in our DFT code, with searches for lower electronic states, by r²SCAN+rVV10, rev-vdW-DF2, RPBE, 5 runs (1 to 80 atoms): 110 to 681 s each on 16 vCPUs (AMD EPYC, AMD EPYC 9755, Intel Xeon).", "HSE06+rVV10 single point in our DFT code, started from r²SCAN+rVV10's, with searches for lower electronic states, 3 runs (80 atoms): 30 to 40 s each on one H100.", "single points in our DFT code, with searches for lower electronic states, by r²SCAN+rVV10 (79 atoms): 291 s on 16 vCPUs (Intel Xeon).", "HSE06+rVV10 single point in our DFT code, started from r²SCAN+rVV10's, with searches for lower electronic states, 2 runs (1 to 79 atoms): 18 to 23 s each on one H200.", "r²SCAN+rVV10 relaxation of the solid metal in our DFT code (1 atoms): 10 s on 8 vCPUs (AMD EPYC)."]}